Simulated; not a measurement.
{"formula": "SrYSe2", "space_group": "R-3m", "property": "electric field gradients and quadrupole couplings", "method": {"name": "r²SCAN+rVV10", "program": "dft", "known_error": "In our tests on 74 crystals, 83 quadrupole couplings of various elements lay typically 10% from the measured ones, and within 25% four times in five, though small ones can be far off."}, "notes": ["The gradients are for atoms at rest. Vzz is the tensor's principal value of largest size. A coupling is the size of eQVzz/h, for the isotope's tabulated quadrupole moment Q (Stone, IAEA, INDC(NDS)-0833, 2021)."], "caution": "Some of these results are doubtful; see the notes after them.", "values": {"sites": {"Sr": {"Vzz_1e21_V_per_m2": -1.23, "asymmetry": 0.0, "Vzz_axis": "along c", "isotope": "87Sr", "quadrupole_coupling_size_MHz": 9.11, "highest_NQR_line_MHz": 1.52}, "Y": {"Vzz_1e21_V_per_m2": 0.09, "asymmetry": 0.0}, "Se": {"Vzz_1e21_V_per_m2": -0.22, "asymmetry": 0.0}}}, "structure": {"cell": {"a": 4.175, "c": 21}, "sites": [["Sr", "3a", 0, 0, 0], ["Y", "3b", 0, 0, 0.5], ["Se", "6c", 0, 0, 0.2439]], "relaxed_in": "r²SCAN+rVV10", "starting_structure": "a calculated one from the Alexandria database"}, "ground_state": {"method": "r²SCAN+rVV10", "program": "dft", "energy_above_hull_meV_per_atom": 24, "magnetic_order": "none"}, "notes_on_the_results": {"notes": ["At Y and Se, a coarser mesh of k-points may change the gradient by up to a quarter, or by 0.04 × 10²¹ V/m² where it is small."]}, "run_times": {"this_property": ["r²SCAN+rVV10 single point with electric field gradients, 2 runs (4 atoms): 10 s (4,000 k-points) and 21 s (10,800 k-points) on 16 vCPUs (AMD EPYC)."]}}